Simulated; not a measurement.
{"formula": "Ba2CuZn3Sn4", "space_group": "P-4m2", "property": "electric field gradients and quadrupole couplings", "method": {"name": "r²SCAN", "program": "dft", "known_error": "In our tests on 74 crystals, 83 quadrupole couplings of various elements lay typically 10% from the measured ones, and within 25% four times in five, though small ones can be far off."}, "notes": ["The gradients are for atoms at rest. Vzz is the tensor's principal value of largest size. A coupling is the size of eQVzz/h, for the isotope's tabulated quadrupole moment Q (Stone, IAEA, INDC(NDS)-0833, 2021). A site's number counts its element's sites in the structure's order.", "Spin–orbit coupling is left out, which can move the gradients at and beside Sn. In our tests it moved some heavy elements' by next to nothing, and Bi's in Bi₂Se₃ by over half."], "caution": "Some of these results are doubtful; see the notes after them.", "values": {"sites": {"Ba": {"Vzz_1e21_V_per_m2": 2.99, "asymmetry": 0.8, "isotope": "137Ba", "quadrupole_coupling_size_MHz": 17.1, "highest_NQR_line_MHz": 9.4}, "Cu": {"Vzz_1e21_V_per_m2": -1.39, "asymmetry": 0.0, "Vzz_axis": "along c", "isotope": "63Cu", "quadrupole_coupling_size_MHz": 7.38, "highest_NQR_line_MHz": 3.69}, "Zn1": {"Vzz_1e21_V_per_m2": -1.82, "asymmetry": 0.0, "isotope": "67Zn", "quadrupole_coupling_size_MHz": 5.37, "highest_NQR_line_MHz": 1.61}, "Zn2": {"Vzz_1e21_V_per_m2": -2.13, "asymmetry": 0.1, "isotope": "67Zn", "quadrupole_coupling_size_MHz": 6.29, "highest_NQR_line_MHz": 1.88}, "Sn1": {"Vzz_1e21_V_per_m2": -19.2, "asymmetry": 0.0}, "Sn2": {"Vzz_1e21_V_per_m2": -19.8, "asymmetry": 0.0}, "Sn3": {"Vzz_1e21_V_per_m2": -3.41, "asymmetry": 0.97}}}, "structure": {"cell": {"a": 4.724, "c": 11.214}, "sites": [["Ba", "2g", 0, 0.5, 0.2393], ["Cu", "1a", 0, 0, 0], ["Zn", "1b", 0.5, 0.5, 0], ["Zn", "2g", 0, 0.5, 0.6392], ["Sn", "1c", 0.5, 0.5, 0.5], ["Sn", "1d", 0, 0, 0.5], ["Sn", "2g", 0, 0.5, 0.879]], "relaxed_in": "r²SCAN", "starting_structure": "a calculated one from the Alexandria database"}, "ground_state": {"method": "r²SCAN", "program": "dft", "energy_above_hull_meV_per_atom": 38, "magnetic_order": "none"}, "notes_on_the_results": {"notes": ["By Löwdin's projections, Cu's d orbitals hold 9.77 electrons, and dxy + dx²−y² − (dxz + dyz)/2 − dz² is 0.00, with z along the axis of Vzz. These counts move charge from anions to cations, so they compare only between sites with like neighbours, and to about 0.03 electron. A positive imbalance makes Vzz more positive, but uneven p orbitals, which aren't counted, often outweigh it.", "At Ba, Zn1, Zn2, Sn1, Sn2 and Sn3, a coarser mesh of k-points may change the gradient by up to a quarter, or by 0.04 × 10²¹ V/m² where it is small.", "Where the asymmetry is near 1, Vzz's sign and axis say little."]}, "run_times": {"this_property": ["r²SCAN single point with electric field gradients, 2 runs (10 atoms): 24 s (768 k-points) and 33 s (1,620 k-points) on 16 vCPUs (AMD EPYC).", "r²SCAN single point (10 atoms, 384 k-points): 56 s on 4 vCPUs (AMD EPYC).", "Together these used 19 vCPU-minutes."]}}